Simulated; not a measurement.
{"formula": "Cu2ZnSnS4", "space_group": "I-42m", "property": "point defect", "of": {"defect": "Cu on Zn's site"}, "method": {"name": "r²SCAN supercell at one k-point, searched from several starting structures in PBEsol, corrected for its size, and set against HSE06's band edges", "program": "VASP 6.6.1, with our DFT code for the band edges and the permittivity, and pydefect 0.10.1 for the correction", "known_error": "This sort of defect wasn't checked systematically, but donors' levels deeper than 0.1 eV were 0.4 eV from measured ones on average, and anion vacancies' 0.6 eV; formation energies were 0.5 eV off for Schottky and Frenkel pairs, nearly all in halides, and a like calculation of neutral oxygen vacancies was 0.8 eV off."}, "notes": ["Charges from +1 to −3 were calculated, in a supercell of 48 atoms whose images lie 10.1 Å apart. There, at one mean-value k-point, away from Γ, VASP relaxed 14 defect structures with PBEsol, and then, with r²SCAN, the best at each charge that the defect held. A relaxation stops, often at its first step in the second functional, once it is predicted to gain under 4 meV more in the first or 8 meV in the second, and that gain is counted. One that runs out of steps may have up to 50 meV left. The size correction (after Kumagai and Oba) uses a static permittivity of 10.5 to 11.2 by axis, from our DFT code's perturbation theory with r²SCAN. That functional gives this crystal a direct gap of only 0.33 eV, so the permittivity is a rough one, from a coarse k-mesh that avoids the points of high symmetry.", "Where Cu has a partly filled d or f shell, its levels are less sure, since r²SCAN misplaces such a shell.", "Only the nearest neighbours are listed, so longer bonds may be left out.", "The remaining notes are on the crystal's structure and ground state.", "r²SCAN puts Cu's and Ag's filled d levels too high, so such a compound's gap is typically 0.6 to 1.1 eV too narrow, and can close."], "caution": "Some of these results are doubtful; see the notes after them.", "structure": {"cell": {"a": 5.404, "c": 10.855}, "sites": [["Cu", "4d", 0, 0.5, 0.25], ["Zn", "2a", 0, 0, 0], ["Sn", "2b", 0, 0, 0.5], ["S", "8i", 0.2424, 0.2424, 0.1328]], "relaxed_in": "r²SCAN", "starting_structure": "a calculated one from the Materials Project"}, "values": {"host_band_gap_eV": 1.16, "stable_charges": [0, -1], "further_charges_may_be_stable": true, "transition_levels": [{"charges": "0/-1", "above_valence_band_eV": null, "below_conduction_band_eV": null}], "formation_energy_with_fermi_level_at_valence_band_top_eV": {"0": null, "-1": 0.77}, "formation_energy_with_fermi_level_in_mid_gap_eV": 0.19, "growth_for_these_energies": {"favours_the_defect": "most", "chemical_potentials_from_elements_at_0_K_eV": {"Cu": 0.0, "Zn": -1.13}, "in_equilibrium_with": ["the phases into which the crystal would decompose, in its place", "solid Cu₃SnS₄ from Alexandria"]}}, "ground_state": {"method": "r²SCAN", "program": "our DFT code", "energy_above_hull_meV_per_atom": 5, "magnetic_order": "none"}, "notes_on_the_results": {"notes": ["Aligned by the mean electrostatic potential, HSE06's valence-band top lies 0.68 eV below r²SCAN's, and its conduction-band bottom 0.12 eV above r²SCAN's, whose gap is 0.35 eV with the supercell's settings. These values leave out spin–orbit coupling, which hardly changes the ground state's gap. Unless it is said below, a deep level stays put while those edges move, so its depth changes by that edge's shift.", "The level (0/−1) is shallow: no deeper state of its hole was found by a search that began in PBEsol, and a hydrogen-like model with a calculated band mass of 0.65 free-electron masses binds it by roughly 0.074 eV. It isn't clear whether one of its orbitals shifts with a band edge from r²SCAN to HSE06, which leaves its acceptor level (between 0.07 and 0.70 eV above the valence-band top) unsettled.", "At a charge of −1, it has 4 S at 2.29 Å, where Zn had 4 S at 2.35 Å.", "These energies put the crystal 5 meV per atom above its competing phases of other formulas, which is within the functional's error, so it is taken as level with them, which narrows the chemical potentials' range or fixes them.", "These numbers aren't settled, and are only for information. With the Fermi level at the valence-band top, the formation energy came out at 0.70 eV at a charge of 0. Counted from the valence-band top, the runs put the level (0/−1) at 0.07 eV.", "With the Fermi level at the valence-band top, the formation energy is 1.12 eV at a charge of +1 and 4.82 eV at −3. By these runs those charges are never stable, and in a larger cell the defect may not keep them.", "With the Fermi level less than 0.39 eV below the conduction-band bottom its energy is below zero, so it would form until it had pushed the Fermi level back.", "Another form of this crystal is 3 meV per atom lower, so this one may be unstable to a distortion that this supercell can't hold."]}, "run_times": {"this_property": ["Our DFT code, HSE06 single point with band energies (8 atoms, 5×5×5 k-mesh, bands at 1 k-point): 46 s on 16 vCPUs (AMD EPYC).", "Our DFT code, r²SCAN single point with band energies (8 atoms, 147 k-points, bands at 4 k-points): 7 s on 4 vCPUs (AMD EPYC).", "Our DFT code, r²SCAN DFPT permittivity and Born charges with their ground state (8 atoms, 75 k-points): 5.6 min on 4 vCPUs (AMD EPYC).", "Our DFT code, r²SCAN DFPT Γ-point phonons with their ground state (8 atoms, 75 k-points): 5.6 min on 16 vCPUs (AMD EPYC).", "pydefect, finite-size charge corrections, 15 runs: 2 to 3 s each on 4 vCPUs (AMD EPYC), summing to 33 s.", "Its runs, timed or not, include those on the perfect crystal, and any on an element, but not those behind its hull of competing phases."]}}